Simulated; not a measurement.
{"formula": "NbRhAs", "space_group": "Pnma", "property": "Bader charges", "method": {"name": "r²SCAN, with Bader's analysis of the density", "program": "our DFT code", "known_error": "In our tests on over 100 crystals, our DFT code's and VASP's mean charges of an element differed by 0.01 e in the median, and by about 0.3 e at most, in perchlorates, where our DFT code's match a calculation with all the electrons."}, "notes": ["A Bader charge is not an oxidation state: in a salt it's usually smaller, and in an alloy it also counts how the atoms share the space.", "Our own script averages the atoms' charges, and gives any maximum of the density on a bond between two like atoms of a non-metal or metalloid to those atoms.", "Electrons between the atoms, as in an electride, count as an atom's unless the density has a maximum there."], "structure": {"cell": {"a": 6.464, "b": 3.883, "c": 7.367}, "sites": [["Nb", "4c", 0.0306, 0.25, 0.1671], ["Rh", "4c", 0.1493, 0.25, 0.5605], ["As", "4c", 0.2653, 0.25, 0.8731]], "relaxed_in": "r²SCAN", "starting_structure": "a calculated one, made by putting other elements into a structure from the Materials Project or the Crystallography Open Database and relaxing it with the learned potential PET-OMat"}, "values": {"mean_charges_e": {"Nb": 1.2, "Rh": -0.57, "As": -0.64}, "mean_basin_volumes_Å3": {"Nb": 14.3, "Rh": 16.1, "As": 15.8}}, "ground_state": {"method": "r²SCAN", "program": "our DFT code", "energy_above_hull_meV_per_atom": 19, "magnetic_order": "none"}, "run_times": {"this_property": ["Our DFT code, r²SCAN single point with Bader charges (12 atoms, 480 k-points): 54 s on 4 vCPUs (AMD EPYC)."]}}